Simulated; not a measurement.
{"series": "Kinks every 3.5 periods in the step along [001] between the (110) terraces of bcc crystals", "what_changes": "the crystal", "about": "These values are gathered from the members' own records, and the series may have further members that aren't given here. A pair of members is compared in the methods that have both. The methods disagree on it if two put it in opposite orders, each by more than any stated margin, and it's otherwise too close to tell if one is within that margin. Signs are counted likewise. A percentage is null where the mean size is within the margin. Agreement between methods doesn't show that they're right.", "quantities": [{"quantity": "the kink's energy, in meV", "methods_and_checks": [{"for": ["Mo"], "about": "Single points in VASP on PBEsol's structures, each stretched to the method's own bulk lattice, at 0 K and with no reconstruction. The slabs are about 24 Å thick, with 0.3 eV of smearing. The method missed our check against ten measured kink energies: r²SCAN+rVV10 was within about 35% on Cu, Ag and Ni, up to 53% high on Pt, and far off on Pb. It was far off on TiN too, in a comparison that isn't like for like."}, {"for": ["Ta"], "about": "Single points in VASP on PBEsol's structures, each stretched to the method's own bulk lattice, at 0 K and with no reconstruction. The slabs are about 12.5 Å thick, with 0.3 eV of smearing. The method missed our check against ten measured kink energies: r²SCAN+rVV10 was within about 35% on Cu, Ag and Ni, up to 53% high on Pt, and far off on Pb. It was far off on TiN too, in a comparison that isn't like for like."}, {"for": ["W"], "about": "Single points in VASP on PBEsol's structures, each stretched to the method's own bulk lattice, at 0 K and with no reconstruction. The slabs are about 18 Å thick, with 0.3 eV of smearing. The method missed our check against ten measured kink energies: r²SCAN+rVV10 was within about 35% on Cu, Ag and Ni, up to 53% high on Pt, and far off on Pb. It was far off on TiN too, in a comparison that isn't like for like."}], "members": [{"member": "Mo", "note": "A numerical check moves PBEsol's 37 meV by 17 meV, so the values may be off by about as much.", "r²SCAN+rVV10": 14.0, "PBEsol": 37.0, "RPBE": 11.0, "LDA": 42.0}, {"member": "Ta", "r²SCAN+rVV10": 307.0, "PBEsol": 279.0, "RPBE": 262.0, "LDA": 271.0}, {"member": "W", "note": "A numerical check moves PBEsol's -54 meV by 77 meV, so the values may be off by about as much. In at least one method the cheapest pair of kinks has a negative energy, which would make the straight step unstable, unless it comes from numerical error or from the kinks' interaction at this close spacing."}]}]}